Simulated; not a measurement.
{"formula": "TiSe", "space_group": "P6_3/mmc", "property": "surface energy and work function", "of": {"face": "(1 0 -1 1)", "termination": "half a plane of Ti, with Se at 1.16 Å beneath it as cut"}, "method": {"name": "r²SCAN on a slab", "program": "dft", "known_error": "In our r²SCAN tests on four faces of Fe and Ni, work functions were 0.25 to 1.0 eV too low, and Fe's mean surface energy matched measurement; other magnets' are untested."}, "notes": ["The slab was started in the crystal's magnetic order, and no other was tried at the face.", "The surface stress is rough: in our test on one face of a metal, it went from 0.8 to 1.9 N/m with the mesh and the thickness.", "The moments are sizes, for each element's outermost atoms, however deep those lie. Each is within a sphere whose radius is about 0.4 of its atom's shortest bond, so a change in that bond at the face changes the value by that alone.", "The cut leaves half of one plane on each side, and a face that ends in a whole plane can have very different values.", "The cut breaks 19.3 Ti–Se (2.63 to 2.64 Å) and 3.9 Ti–Ti (3.31 Å) bonds per nm², for the two new faces together.", "The slab is bare and stoichiometric. A learned potential (PET-OMat) chose its cut and starting positions, from which r²SCAN relaxed it. A reconstruction may have been missed, and no other thickness was tried.", "The remaining notes are on the crystal's structure and ground state.", "A real form can lie above another if it is made at high pressure or temperature. DFT can also misrank two forms, as r²SCAN puts rutile above anatase, and hcp Co above bcc.", "A non-collinear magnetic order, of which none was calculated, may be lower.", "Without a U, r²SCAN can turn an insulating sulfide or selenide with moments into a metal, as r²SCAN did GaV₄S₈ in our tests, though most such metals had no gap in HSE06 either."], "caution": "The crystal's structure or ground state is in some doubt; see the notes after the results.", "values": {"surface_energy_J_per_m2": 0.86, "work_function_eV": 3.14, "tensile_surface_stress_averaged_over_directions_N_per_m": 0.6, "outer_atoms_move_out_from_slab_middle_A": {"Ti": -0.65}, "moment_within_spheres_of_topmost_atoms_μB": {"Ti": 0.81}, "their_moment_within_spheres_in_the_crystal_μB": {"Ti": 1.02}}, "structure": {"cell": {"a": 3.549, "c": 6.62}, "sites": [["Ti", "2a", 0, 0, 0], ["Se", "2c", "1/3", "2/3", 0.25]], "relaxed_in": "r²SCAN", "starting_structure": "a measured one from the Crystallography Open Database", "slab": {"atoms": 32, "thickness_A": 11.2, "surface_cell": {"a": 7.09, "b": 7.52, "gamma": 76.2}}}, "ground_state": {"method": "r²SCAN", "program": "dft", "energy_above_hull_meV_per_atom": 34, "magnetic_order": "antiferromagnetic"}, "notes_on_the_results": {"notes": ["Relaxing forms new Ti–Ti bonds of 2.66 Å in place of severed ones.", "The slab has a gap of 0.12 eV, at whose middle the Fermi level is taken.", "The remaining notes are on the crystal's structure and ground state.", "Its volume ends 6% larger and its cell's c ends 6% longer than in the measured structure from which it began, which is beyond the usual error.", "The crystal lies 34 meV per atom above another structure of this formula, one built by analogy with a form of TiS, in space group P-6m2.", "Only some starts reach its moments, and DFT often gives such a metal moments that the real one lacks, so this one's may not be real.", "In its magnetic order, a distortion strains the crystal by up to 0.4%, which is averaged out in the structure that is given."]}, "run_times": {"this_property": ["The learned potential PET-OMat, first guess at the structure, which DFT may not use (8 atoms): 9 s on 4 vCPUs (AMD EPYC).", "The learned potential PET-OMat, screening and relaxations of candidate slabs, 3 runs (at most 96 atoms): from 42 s (1 face) to 3.1 min (13 faces) on 16 vCPUs (AMD EPYC), summing to 5.5 min.", "r²SCAN relaxation in a fixed cell, 3 runs (spin-polarised, cell with vacuum): from 47 s (16 atoms, 66 k-points, 5 steps) to 4.2 min (32 atoms, 30 k-points, 6 steps) on 16 vCPUs, summing to 9.1 min.", "r²SCAN single point, 6 runs (spin-polarised): from 20 s (8 atoms, 1,584 k-points) to 3.8 min (32 atoms, 64 k-points, cell with vacuum) on 16 vCPUs (AMD EPYC), summing to 9.3 min.", "r²SCAN single point with band energies (32 atoms, 64 k-points, bands at 20 k-points, spin-polarised, cell with vacuum): 4.1 min on 16 vCPUs (AMD EPYC).", "Together these used 7.5 vCPU-hours.", "These runs were for 3 cuts of its faces together."]}}